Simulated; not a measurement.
{"formula": "CoGeTe", "space_group": "Pbca", "property": "point defect", "of": {"defect": "N on Te's site"}, "method": {"name": "r²SCAN supercell at one k-point, searched from several starting structures in PBEsol, corrected for its size, and set against HSE06's band edges", "program": "VASP 6.6.1, with our DFT code for the band edges and the permittivity, and pydefect 0.10.1 for the correction", "known_error": "Twenty-four acceptors' levels were 0.26 eV from measured ones on average, and mostly too deep; formation energies were 0.5 eV off for Schottky and Frenkel pairs, nearly all in halides, and a like calculation of neutral oxygen vacancies was 0.8 eV off."}, "notes": ["N₂ is taken as no richer than at 1000 K and 1 bar, and all else is at 0 K."], "caution": "Some of these results are doubtful; see the notes after them.", "values": {"host_band_gap_eV": 0.79, "stable_charges": [1, 0, -1], "transition_levels": [{"charges": "+1/0", "above_valence_band_eV": 0.17, "below_conduction_band_eV": 0.62}, {"charges": "0/-1", "above_valence_band_eV": 0.33, "below_conduction_band_eV": 0.46}], "formation_energy_with_fermi_level_at_valence_band_top_eV": {"+1": 4.44, "0": 4.61, "-1": 4.94}, "formation_energy_with_fermi_level_in_mid_gap_eV": 4.54, "growth_for_these_energies": {"favours_the_defect": "most", "chemical_potentials_from_elements_at_0_K_eV": {"N": -1.03, "Te": -0.21}, "in_equilibrium_with": ["the phases into which the crystal would decompose, in its place", "N₂ gas at 1000 K and 1 bar", "solid CoGe (structure by analogy)", "solid CoTe₂ from the Materials Project", "solid Co₂Ge₃Te₃ from the Materials Project"]}, "unpaired_electrons": {"+1": null, "0": 1, "-1": null}, "capture_of_a_carrier": {"charge_before": 0, "captures": "electron", "zero_phonon_line_eV": 0.46, "relaxation_energy_eV": 0.53, "mean_phonon_energy_meV": 15, "huang_rhys_factor": 35.8, "classical_barrier_to_nonradiative_capture_eV": 0.0, "emission_peak_if_radiative_eV": null, "emission_width_at_300_K_eV": null}}, "structure": {"cell": {"a": 6.168, "b": 6.208, "c": 11.128}, "sites": [["Co", "8c", 0, 0.1105, 0.1108], ["Ge", "8c", 0.1631, 0.2256, 0.9315], ["Te", "8c", 0.1184, 0.0093, 0.6755]], "relaxed_in": "r²SCAN", "starting_structure": "a calculated one from the Materials Project"}, "ground_state": {"method": "r²SCAN", "program": "our DFT code", "energy_above_hull_meV_per_atom": 18, "magnetic_order": "none"}, "notes_on_the_results": {"notes": ["Charges from +1 to −1 were calculated, in a supercell of 96 atoms whose images lie 12.4 Å apart. There, at one mean-value k-point, away from Γ, VASP relaxed twelve defect structures with PBEsol, and then, with r²SCAN, the best at each charge that the defect held. A relaxation stops, often at its first step in the second functional, once it is predicted to gain under 4 meV more in the first or 8 meV in the second, and that gain is counted. One that runs out of steps may have up to 50 meV left. The size correction (after Kumagai and Oba) uses a static permittivity of 31 to 33 by axis, from our DFT code's perturbation theory with r²SCAN. That functional gives this crystal a direct gap of only 0.34 eV, so the permittivity is a rough one, from a coarse k-mesh that avoids the points of high symmetry.", "Aligned by the mean electrostatic potential, HSE06's valence-band top lies 0.23 eV below r²SCAN's, and its conduction-band bottom 0.33 eV above r²SCAN's, whose gap is 0.23 eV with the supercell's settings. These values leave out spin–orbit coupling, which hardly changes the ground state's gap. Unless it is said below, a deep level stays put while those edges move, so its depth changes by that edge's shift.", "At a charge of −1, it has 2 Ge at 1.98 to 2.01 Å and 1 Co at 2.03 Å, where Te had 3 Co at 2.57 to 2.60 Å and 1 Ge at 2.75 Å (of which 2 Co are now 2.92 to 3.46 Å away), and lies 0.9 Å off the site. At a charge of 0, with one unpaired electron and 74% of the atoms' spin on three Co, it has 2 Co at 1.85 to 1.91 Å and 1 Ge at 2.15 Å, where Te had 3 Co at 2.57 to 2.60 Å and 1 Ge at 2.75 Å (of which 1 Co is now 3.47 Å away), and lies 0.8 Å off the site. At a charge of +1, it has 2 Co at 1.84 to 1.90 Å and 1 Ge at 2.16 Å, where Te had 3 Co at 2.57 to 2.60 Å and 1 Ge at 2.75 Å (of which 1 Co is now 3.47 Å away), and lies 0.8 Å off the site.", "These energies put the crystal 18 meV per atom above its competing phases of other formulas, which is within the functional's error, so it is taken as level with them, which narrows the chemical potentials' range or fixes them.", "At a charge of 0 the defect can capture an electron from the conduction-band bottom, which frees 0.46 eV. The atoms then move, by 9.8 amu^½ Å in mass-weighted distance, and give 0.53 eV to phonons, which is more than that, so it gives off no light. By the forces that set off that motion, the phonons' mean energy is 15 meV, and so the Huang–Rhys factor is 36. The two states' parabolas cross 0.00 eV up, which is the classical barrier to capture without light. Any error in HSE06's gap passes into these energies. Stiff modes rule the phonons' mean energy, so the Huang–Rhys factor is a lower bound. In our tests in GaN, this method's emission peaks were 0.15 to 0.9 eV too low.", "The spin isn't settled, since with two unpaired electrons the charge of +1 lies only about 0.01 eV higher than with none; and with two unpaired electrons the charge of −1 lies only about 0.06 eV higher than with none.", "The level (+1/0) lies inside r²SCAN's own valence band, and would leave the gap if it moved with that edge to HSE06's. The charge 0 is stable by only 0.08 eV, which is within this method's error, so it may not be stable at all. Each charge's spin was chosen at a k-point that splits degenerate levels, and in PBEsol unless another came close there, so a higher one may be the true one. Only the nearest neighbours are listed, so longer bonds may be left out. HSE06 may make the gap of a non-magnetic compound of Co far too wide, as it does pyrite's by over 1 eV, so levels may lie nearer one edge or both than is given. The edges' error also passes into the formation energies of charged states, and of those with a shallow or localised carrier.", "The remaining notes are on the crystal's structure and ground state.", "The ground state's band edges weren't searched for again with spin–orbit coupling, so its gap with that may be too wide.", "In r²SCAN, a gap as narrow as this crystal's is often half the real one, or less."]}, "run_times": {"this_property": ["Our DFT code, r²SCAN single point (24 atoms, 24 k-points): 14 s on 4 vCPUs (AMD EPYC).", "Our DFT code, HSE06 single point with band energies, 3 runs (24 atoms, 54 k-points): from 6.4 min (bands at 4 k-points) to 9.2 min (bands at 10 k-points) on 32 vCPUs (AMD EPYC), summing to 24 min.", "Our DFT code, HSE06 single point (24 atoms, 54 k-points): 3.9 min on 32 vCPUs (AMD EPYC).", "Our DFT code, r²SCAN single point with band energies (24 atoms, 75 k-points, bands at 4 k-points): 10 s on 16 vCPUs (AMD EPYC).", "Our DFT code, r²SCAN DFPT permittivity and Born charges with their ground state (24 atoms, 18 k-points): 14 min on 16 vCPUs (AMD EPYC).", "Our DFT code, r²SCAN DFPT Γ-point phonons with their ground state (24 atoms, 18 k-points): 1.7 h on 16 vCPUs (AMD EPYC).", "pydefect, finite-size charge corrections, 14 runs: 2 to 4 s each on 4 vCPUs, summing to 37 s.", "Its runs, timed or not, include those on the perfect crystal, and any on an element, but not those behind its hull of competing phases."]}}